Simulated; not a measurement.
{"formula": "La2Au4ZnSn", "space_group": "P-3m1", "property": "Mössbauer parameters", "of": {"nucleus": "197Au"}, "method": {"name": "r²SCAN", "program": "dft", "known_error": "Those of linear gold(I) were 11 to 38% too small, and those of square-planar gold(III) up to 1.9 mm/s off, most of all where the measured one is near zero."}, "notes": ["Spin–orbit coupling is left out, which can move the gradients at and beside Au and Sn. In our tests it moved some heavy elements' by next to nothing, and Bi's in Bi₂Se₃ by over half.", "The line was fitted to shifts from −1.47 to +2.45 mm/s, so one outside that range may be further off."], "caution": "Some of these results are doubtful; see the notes after them.", "structure": {"cell": {"a": 4.721, "c": 9.622}, "sites": [["La", "2d", "1/3", "2/3", 0.2493], ["Au", "2d", "1/3", "2/3", 0.6069], ["Au", "2d", "1/3", "2/3", 0.9275], ["Zn", "1a", 0, 0, 0], ["Sn", "1b", 0, 0, 0.5]], "relaxed_in": "r²SCAN", "starting_structure": "a calculated one from the Open Quantum Materials Database"}, "values": {"sites": {"Au1": {"isomer_shift_mm_per_s": null, "quadrupole_splitting_mm_per_s": 0.02}, "Au2": {"isomer_shift_mm_per_s": null, "quadrupole_splitting_mm_per_s": 0.71, "Vzz_1e21_V_per_m2": 6.71, "asymmetry": 0, "Vzz_axis": "along c (along its bonds to Au and La)"}}}, "ground_state": {"method": "r²SCAN", "program": "dft", "energy_above_hull_meV_per_atom": 59, "magnetic_order": "none"}, "notes_on_the_results": {"notes": ["The parameters are for atoms at rest. Velocities are for the γ ray of 77.3 keV. The splitting has the sign of eQVzz, for the ground level's tabulated quadrupole moment Q of +547 mb (Stone, IAEA, INDC(NDS)-0833, 2021). A site's number counts its element's sites in the structure's order.", "At Au1 the isomer shift comes out as +5.18 mm/s.", "At Au1, a coarser mesh of k-points changes the quadrupole splitting by 0.01 mm/s.", "So its gradient, in 10²¹ V/m², isn't given as a value: Vzz = +0.196 along c (towards a neighbouring Au) and η = 0.", "At Au2 the isomer shift comes out as +4.48 mm/s.", "By Löwdin's projections in the DFT code, Au1's d orbitals hold 9.61 electrons, and dxy + dx²−y² − (dxz + dyz)/2 − dz² is −0.03, with z along the axis of Vzz; Au2's d orbitals hold 9.67 electrons, and dxy + dx²−y² − (dxz + dyz)/2 − dz² is +0.02, with z along the axis of Vzz. These counts move charge from anions to cations, so they compare only between sites with like neighbours, and to about 0.03 electron. A positive imbalance makes Vzz more positive, but uneven p orbitals, which aren't counted, often outweigh it.", "The isomer shift is against a source in Pt, from the density at the nucleus by a straight line that is fitted to the measured shifts of 12 sites. It misses those by nearly a fifth of their range, so the shift isn't given as a value."]}, "run_times": {"this_property": ["r²SCAN single point with electric field gradients (8 atoms, 2,601 k-points): 90 s on 4 vCPUs (Intel Xeon).", "r²SCAN single point with electric field gradients on a coarser k-mesh as a check (8 atoms, 1,125 k-points): 88 s on 4 vCPUs (Intel Xeon).", "r²SCAN single point (8 atoms, 540 k-points): 26 s on 4 vCPUs (AMD EPYC).", "Together these used 14 vCPU-minutes."]}}